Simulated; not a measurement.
{"formula": "TlCaCo2Cl8", "space_group": "P-1", "property": "core-level shift in X-ray photoemission", "of": {"line": "Tl 4f", "reference": "thallium, in space group 194"}, "method": {"name": "r²SCAN without a U or spin–orbit coupling, with a core electron taken out of one atom in a supercell of 48 atoms, and the valence electrons relaxed (ΔSCF). Our own script subtracts the reference crystal's result", "program": "VASP 6.6.1", "known_error": "Our only tests on magnets were ten lines of Fe, Co, Ni, NiO, Co₃Sn₂S₂, CuBi₂O₄ and VN (to which r²SCAN gives moments), of which divalent Cu's lay 1.5 eV below the measured one, and the others from 0.7 below to 0.4 above, while in ionic oxides without moments most lines were about 1 eV too high."}, "notes": ["Counted from the valence band's top, as the known error's measurements of such crystals are too, a shift tells as much of that top as of the atom's charge. Counted from the Fermi level, as most spectra are, the line would lie higher by up to that top's real distance from the conduction band. The top is r²SCAN's, whose error differs between kinds of state, so a small shift between two crystals with unlike tops may be the functional's.", "A positive shift is a higher binding energy than the reference's. The initial-state part is from the level's depth in the ground state, and the screening part is positive where the hole is screened less well than in the reference. Satellites, vibrations and surfaces are left out.", "The level's depth is from the crystal's own cell, and the screening part from two runs of the supercell with the same settings, with the hole and without. There the hole's atom is a species of its own, and the others may have softer PAW files.", "The reference was calculated at its measured structure.", "The remaining notes are on the crystal's structure and ground state.", "In our tests on five chlorides and bromides, the gap in r²SCAN with a U was up to 1.5 eV too narrow.", "r²SCAN+U+rVV10 can choose the wrong magnetic order, or give one to a crystal that really has none."], "caution": "Some of these results are doubtful; see the notes after them.", "values": {"binding_energy_from_the_valence_band_top_eV": 117.38, "binding_energy_shift_eV": -0.42, "initial_state_part_eV": -1.86, "screening_part_eV": 1.43, "counted_from": "the valence band's top", "reference_counted_from": "the Fermi level"}, "structure": {"cell": {"a": 6.291, "b": 6.373, "c": 9.525, "alpha": 71.59, "beta": 72.47, "gamma": 60.49}, "sites": [["Tl", "1a", 0, 0, 0], ["Ca", "1h", 0.5, 0.5, 0.5], ["Co", "2i", 0.2515, 0.2471, 0.2431], ["Cl", "2i", 0.1031, 0.7901, 0.6809], ["Cl", "2i", 0.2013, 0.5749, 0.3142], ["Cl", "2i", 0.3474, 0.303, 0.9965], ["Cl", "2i", 0.4321, 0.0998, 0.672]], "relaxed_in": "r²SCAN+U+rVV10 (U = 2.3 eV on Co)", "starting_structure": "a calculated one from the Alexandria database"}, "ground_state": {"method": "r²SCAN+U+rVV10", "program": "our DFT code", "energy_above_hull_meV_per_atom": 129, "magnetic_order": "antiferromagnetic", "kind_of_order_is_decided_in_this_method": false}, "notes_on_the_results": {"notes": ["The spins were started in the crystal's antiferromagnetic order, but without its U. The reference, thallium, is calculated with no moments allowed, so any shift includes what the moments themselves do.", "The permittivity couldn't be calculated, so the supercell is left charged, with no correction for that. The energies may be too low by 0.1 to 0.3 eV.", "The remaining notes are on the crystal's structure and ground state.", "The crystal's relaxation began in space group R-3 with 12 atoms in the primitive cell, and didn't keep that symmetry.", "The magnetic order is undecided, since the lowest states are too close to rank with confidence."]}, "run_times": {"this_property": ["VASP, r²SCAN ground state with its core levels, 2 runs: 33 s (2 atoms, 4,332 k-points) and 64 min (24 atoms, 192 k-points, spin-polarised) on 16 vCPUs (AMD EPYC).", "VASP, r²SCAN ΔSCF core-level binding energy from a ground state and a core-hole run, 2 runs: 3.4 min (36 atoms, 3×3×3 k-mesh) and 75 min (48 atoms, 8 k-points, spin-polarised) on 16 vCPUs (AMD EPYC).", "Together these used 38 vCPU-hours.", "Its runs, timed or not, include those on its reference."]}}